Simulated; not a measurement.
{"formula": "Sc3Zr2TiN6", "space_group": "C2/m", "property": "Bader charges", "method": {"name": "r²SCAN, with Bader's analysis of the density", "program": "our DFT code", "known_error": "In our tests on over 100 crystals, our DFT code's and VASP's mean charges of an element differed by 0.01 e in the median, and by about 0.3 e at most, in perchlorates, where our DFT code's match a calculation with all the electrons."}, "notes": ["A Bader charge is not an oxidation state: in a salt it's usually smaller, and in an alloy it also counts how the atoms share the space.", "Our own script averages the atoms' charges, and gives any maximum of the density on a bond between two like atoms of a non-metal or metalloid to those atoms.", "Electrons between the atoms, as in an electride, count as an atom's unless the density has a maximum there."], "values": {"mean_charges_e": {"Sc": 1.8, "Zr": 2.13, "Ti": 1.83, "N": -1.91}, "mean_basin_volumes_Å3": {"Sc": 8.8, "Zr": 10.9, "Ti": 8.5, "N": 13.2}}, "structure": {"cell": {"a": 13.845, "b": 3.169, "c": 6.349, "beta": 103.55}, "sites": [["Sc", "2a", 0, 0, 0], ["Sc", "4i", 0.3359, 0, 0.6653], ["Zr", "4i", 0.3362, 0, 0.1725], ["Ti", "2c", 0, 0, 0.5], ["N", "4i", 0.1632, 0, 0.5801], ["N", "4i", 0.1661, 0, 0.0825], ["N", "4i", 0.4995, 0, 0.7417]], "relaxed_in": "r²SCAN", "starting_structure": "a calculated one from the Alexandria database"}, "ground_state": {"method": "r²SCAN", "program": "our DFT code", "energy_above_hull_meV_per_atom": 28, "magnetic_order": "none"}, "run_times": {"this_property": ["Our DFT code, r²SCAN single point with Bader charges (12 atoms, 756 k-points): 14 s on 16 vCPUs (AMD EPYC)."]}}